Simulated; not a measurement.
{"formula": "Ag3F4", "space_group": "I4/mmm", "property": "optical response and colour of a metal", "method": {"name": "r²SCAN", "program": "dft", "known_error": "In our tests on 21 metals, its reflectance near 633 nm missed the measured one by 4 percentage points in the median, but by 19 to 28 in copper, TiN and AuAl₂, and in an earlier test by 38 in VN."}, "notes": ["The spectrum is that of independent particles, without local fields or spin–orbit coupling. The free electrons' damping isn't calculated, but taken as 0.1 eV. The transitions between bands are smeared by 0.1 eV, and their lifetimes, which would smooth peaks and dips, are left out.", "A reflectance is a flat surface's at normal incidence, and the colour is that of its mirror reflection in daylight. They and ε are means over polarisations. The film is free-standing and has that mean ε, and the sunlight is AM1.5G. The sphere is far smaller than the wavelength, and a value for a range is a mean over photon energy. The dip is the lowest clear local minimum from 390 to 750 nm, and its place is only rough.", "r²SCAN puts the filled d bands of Ag too high, so any transitions from them begin too low, in a true metal by some tenths of an eV. These are the figures of the magnetic order that is given, and can change much with that order. The plasma energy and colour can be far off if the moments are false.", "The lowest plasmon is taken as the first energy at which ε₁ rises through zero with an ε₂ under 2, or under 5 if that zero is sharp. The strongest peak of energy loss can lie far higher.", "The remaining notes are on the crystal's structure and ground state.", "Without a U, r²SCAN can turn an insulating oxide or halide with moments into a metal.", "r²SCAN can give a metal moments that are too large, or that the real one lacks, and can choose the wrong order."], "caution": "The crystal's structure or ground state is in some doubt; see the notes after the results.", "values": {"unscreened_plasma_energy_of_free_electrons_eV": 2.4, "polarisation_of_plasmon_and_onset": "none, as they are those of the mean ε", "lowest_plasmon_eV": 1.69, "interband_onset_eV": null, "width_of_clear_window_above_plasmon_eV": 1.57, "reflectance_percent": {"450 nm": 6, "550 nm": 2, "633 nm": 0, "650 nm": 1}, "permittivity_at_633_nm": {"ε1": 0.9, "ε2": 0.18}, "dip_in_reflectance": {"wavelength_nm": 620, "reflectance_percent": 0}, "interband_ε2": {"0.5 eV": 12, "0.75 eV": 2.8, "1 eV": 1.3, "1.25 eV": 0.86, "1.5 eV": 0.39, "2 eV": 0.09, "3 eV": 0.6, "5 eV": 1.3}, "colour_CIELAB": {"L*": 14, "a*": 5, "b*": -26, "C*": 26}, "sunlight_absorbed_by_an_opaque_piece_percent": 64, "daylight_through_a_10_nm_film_percent": 98, "width_of_hyperbolic_range_eV": 0.0, "absorption_of_a_small_sphere_in_water_um2_per_um3": {"400 to 700 nm": 2.0, "700 to 1350 nm": 34}, "mean_interband_ε2_from_800_to_2500_nm": 2.7}, "structure": {"cell": {"a": 4.75, "c": 9.204}, "sites": [["Ag", "2a", 0, 0, 0], ["Ag", "4d", 0, 0.5, 0.25], ["F", "4c", 0, 0.5, 0], ["F", "4e", 0, 0, 0.2601]], "relaxed_in": "r²SCAN", "starting_structure": "a calculated one from the Alexandria database"}, "ground_state": {"method": "r²SCAN", "program": "dft", "energy_above_hull_meV_per_atom": 61, "magnetic_order": "ferromagnetic", "kind_of_order_is_decided_in_this_method": false}, "notes_on_the_results": {"notes": ["With the transitions between bands, the lowest plasmon lies at 1.69 eV, where the mean ε₁ rises through zero and ε₂, with the free electrons' part, is 0.40. By axis, the lowest plasmons are: 1.66 eV across c and 1.75 eV along c.", "Up to 8 eV, the mean ε₂ of the transitions between bands has a local peak of 1.5 at 4.6 eV. It is already over 1 at 0.3 eV, the lowest energy that is looked at, so no onset is given. But it falls under 1 higher up. Counting only energies below 5 eV, it stays there longest from 1.17 eV, and that stretch ends at 3.27 eV. It stays under 1 from the plasmon up to 3.27 eV, which is a clear window of 1.57 eV.", "Between 0.5 and 5 eV, a small sphere of it in water absorbs with its most prominent peak at 1.22 eV, where its cross-section for each volume is 98 μm² per μm³ and ε is −3.5 + 0.79i for the polarisation that absorbs most. The sphere's plasmon needs ε₁ near −3.5 and a small ε₂.", "From 1.67 eV to 1.74 eV, ε₁ is negative for one polarisation and positive for another. But to count as hyperbolic it has to be larger in size than ε₂ in both, and no such range is 0.05 eV wide. Within that stretch it comes nearest at 1.72 eV, where ε is 0.21 + 0.43i across c and −0.12 + 0.28i along c.", "The remaining notes are on the crystal's structure and ground state.", "The crystal lies 61 meV per atom above another structure of this formula, one built by analogy with a form of ErAg₅F₈, in space group I-42d.", "The magnetic order is undecided, since the lowest states are too close to rank with confidence.", "The Ag ions lie on a symmetry axis and, by a rough count from the net moment, may have their d level partly filled, and no run started from a Jahn–Teller distortion that alternates from ion to ion. So r²SCAN could have missed a gap that needs such a distortion, or an order of the orbitals or charges."]}, "run_times": {"this_property": ["r²SCAN single point with independent-particle optics (7 atoms, 864 k-points, 76 bands, k·p interpolation between the k-points, spin-polarised): 94 s on 4 vCPUs (Intel Xeon)."]}}